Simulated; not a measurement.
{"fragment": "CH2C(O)CC(CH)O", "formula": "C5H3O2", "face": "Ir(211)", "about": "Part of a network of reactions for the thermal atomic layer deposition of Ir on itself. The slab was cut from the crystal at rev-vdW-DF2's lattice (a = 3.859 Å), and is 8.5 Å thick, with its lowest 50% of atoms held. It has (111) terraces three atoms wide, between (100) steps. In rev-vdW-DF2's tests of this slab with Cl, CO and an adatom, a finer k-mesh than the energies' moved an energy of adsorption by up to 0.008 eV (0.4%), a wider cell (where the site was the same) by 0.009 eV (0.5%), and more held layers by 0.02 eV (1.2%), where the percentages are of those energies' mean size.", "method": "Plane-wave PAW DFT. rev-vdW-DF2 made the structures and vibrations, from starts that learned potentials proposed, and r²SCAN+rVV10, optB88-vdW and RPBE are single points on those structures. optB88-vdW is close kin to rev-vdW-DF2, so their agreement shows little, and RPBE has no dispersion, so it binds large fragments too weakly. A star marks what is adsorbed. Each fragment is alone in its cell on a clean face, where a film that grows is crowded and rough. Energies are electronic, with no zero-point energy unless they say so. The slab is Ir72, with its lowest 36 atoms held, in a cell of 1.09 nm² by 25 Å, with a dipole correction. Its k-mesh is 2×2 shifted for structures and 3×3 shifted for energies, which are extrapolated from a Gaussian smearing of 0.2 eV. Each energy had a search for lower electronic states. rev-vdW-DF2's also tested for a magnet, and the other methods have spin only where it found one. Free molecules and solids were relaxed in rev-vdW-DF2 too, in cells and meshes of their own, and each method has one cutoff for them and the slab. Atoms count as bonded within 1.22 times the sum of their covalent radii plus 0.1 Å, and hollows of different stacking aren't told apart. Wavenumbers are with the slab held still, so by the reduced mass the stretch of a bond to one of its atoms is too low, by up to about half where that atom is much the lighter.", "search": "The learned potential PET-MAD relaxed 112 starts, which were made by docking it at random sites. It then tried 96 changes to the lowest. Another learned potential relaxed 144 more starts. DFT relaxed 4 of the proposed structures.", "known_errors": ["Against 9 binding energies of H, O and small molecules on Ru, Rh and Ir, derived from measurements, the mean absolute error was 0.33 eV (29% of the mean size) in rev-vdW-DF2, 0.49 (43%) in r²SCAN+rVV10, 0.33 (29%) in optB88-vdW and 0.29 (25%) in RPBE. In rev-vdW-DF2, all of them were too strong. RPBE's error is mostly that of NH₃ and two alkanes, which it binds too weakly or not at all. In rev-vdW-DF2, 7 differences between them of over 0.2 eV (0.61 on average) were 25% off, and 100% had the right sign. So rev-vdW-DF2 missed our pass mark (0.2 eV and 25%, with differences under 50% off and 85% right in sign). Trends between faces are barely tested. No measured case had a halogen, a precursor or a large ligand, or was on Mo or a compound.", "A random 75 early fragments were searched again, about three times as hard and from another seed. In rev-vdW-DF2 that found a state over 0.1 eV lower (3% of a mean formation energy) in 6 of them, by at most 0.8 eV. The larger ones among them had had about 50 to 65 starts on PET-MAD, where later ones have 112."], "first_starts_that_became_something_else_on_PET-MAD": {"cyclo[C(C(CH2)(O))C(O)CH]*": 5, "CH2C(O)CC(C)O* + H*": 4, "cyclo[C(C(CH)(O))C(O)CH2]*": 3, "cyclo[C(O)CC(O)CH2CH]*": 1, "others": 5}, "formation_energy_eV": {"reaction": "5 CH4(g) + 2 H2O(g) → CH2C(O)CC(CH)O* + 10.5 H2(g)", "rev-vdW-DF2": 5.01, "r²SCAN+rVV10": 5.44, "optB88-vdW": 5.03, "RPBE": 7.49, "range": "2.48 eV, 43% of their mean size (0.43 eV without RPBE)", "signs": "agree"}, "in_rev-vdW-DF2": {"bonded": "C to 2 Ir (×2); C to 1 Ir; O to 1 Ir", "bonds_to_the_slab_Å": {"C1–Ir(s)": [2.07, 2.09], "C5–Ir(s)": [2.05, 2.1], "C7–Ir(s)": [2.19], "O10–Ir(s)": [2.1]}, "own_bonds_Å": {"C1–C3": 1.5, "C3–O4": 1.23, "C3–C5": 1.51, "C5–C6": 1.49, "C6–C7": 1.46, "C6–O10": 1.28}, "bader_charge_e": -0.83, "bader_charges_e": {"C1": -0.26, "C3": 0.96, "O4": -1.07, "C5": -0.26, "C6": 0.77, "C7": -0.11, "O10": -1.05}, "work_function_eV": {"clean": 5.53, "with_it": 5.76}, "d_band_centre_of_the_bonded_atoms_when_clean_eV": -2.07, "largest_move_of_a_slab_atom_Å": 0.16, "wavenumbers_cm-1": "72 151 166 263 293 307 332 377 388 445 507 604 625 703 706 753 869 889 933 986 1025 1100 1160 1228 1351 1407 1605 2988 2993 3072", "poses_and_their_eV_above_it_on_the_structures_mesh": [["C to 2 Ir (×2); C to 1 Ir; O to 1 Ir", 0.0], ["C to 2 Ir (×2); O to 1 Ir (×2); C to 1 Ir", 0.04], ["C to 2 Ir (×2); C to 1 Ir; O to 1 Ir", 0.05], ["C to 2 Ir (×2); O to 1 Ir (×2); C to 1 Ir", 0.06]], "structure_Å": "C1 0.00 0.00 0.83; H2 0.86 -0.28 1.46; C3 -0.82 1.05 1.51; O4 -0.56 1.41 2.66; C5 -2.02 1.59 0.76; C6 -2.67 2.81 1.28; C7 -1.87 4.01 1.49; H8 -0.91 3.79 1.98; H9 -2.43 4.81 1.99; O10 -3.95 2.86 1.44; Ir(s) 0.44 0.26 -1.20; Ir(s) -1.06 -1.56 -0.01; Ir(s) -1.69 1.99 -1.28; Ir(s) -3.20 0.12 -0.04; Ir(s) -1.38 4.57 -0.57; Ir(s) -5.23 1.94 0.06"}, "run_times": ["a search for a fragment's poses with the learned potential PET-MAD (82 atoms): 1,218 s on 16 vCPUs (Intel Xeon).", "relaxations with a learned potential, and not DFT (82 atoms): 19 s on one shared H100.", "rev-vdW-DF2 relaxation of a slab, 5 runs (72 to 82 atoms): 37 to 168 s each on 16 vCPUs (AMD EPYC, Intel Xeon).", "rev-vdW-DF2 single point on a slab, with a search for lower electronic states, 4 runs (72 to 82 atoms): 23 to 1,058 s each on 16 vCPUs (AMD EPYC, Intel Xeon).", "r²SCAN+rVV10 single point on a slab, with a search for lower electronic states, 2 runs (72 to 82 atoms): 120 to 353 s each on 16 vCPUs (AMD EPYC, Intel Xeon).", "optB88-vdW single point on a slab, with a search for lower electronic states, 2 runs (72 to 82 atoms): 48 to 63 s each on 16 vCPUs (AMD EPYC).", "RPBE single point on a slab, with a search for lower electronic states, 2 runs (72 to 82 atoms): 37 to 99 s each on 16 vCPUs (AMD EPYC, Intel Xeon).", "rev-vdW-DF2 force constants of an adsorbate by finite differences in the DFT code, 2 runs (82 atoms): 517 to 748 s each on 16 vCPUs (AMD EPYC)."]}